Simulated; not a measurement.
{"formula": "HfTa3Mn4", "space_group": "P4/mmm", "property": "magnetic moments under pressure", "method": {"name": "r²SCAN, from cells of slightly less and more volume with the shape and atoms relaxed, at 0 K", "program": "dft", "known_error": "In our tests of r²SCAN on three strongly magnetic metals, the net moment's fall with pressure was within 12% of the measured one in two of them, but three times too small in YFe₂, and in 29 crystals whose d ln m/d ln V was 1 or more, another meta-GGA found no magnetic order in half, and typically differed by a factor of two in the rest."}, "notes": ["The values leave out spin–orbit coupling."], "caution": "The crystal's structure or ground state is in some doubt; see the notes after the results.", "values": {"log_moment_slope_with_log_volume": 19.0, "hydrostatic_bulk_modulus_GPa": 226}, "structure": {"cell": {"a": 3.064, "c": 12.305}, "sites": [["Hf", "1a", 0, 0, 0], ["Ta", "1b", 0, 0, 0.5], ["Ta", "2g", 0, 0, 0.2519], ["Mn", "2h", 0.5, 0.5, 0.1341], ["Mn", "2h", 0.5, 0.5, 0.3779]], "relaxed_in": "r²SCAN", "starting_structure": "a calculated one from the Alexandria database"}, "ground_state": {"method": "r²SCAN", "program": "dft", "energy_above_hull_meV_per_atom": 49, "magnetic_order": "ferromagnetic", "kind_of_order_is_decided_in_this_method": false}, "notes_on_the_results": {"notes": ["With 2% less and more volume (steps of 0.02 in ln V), and the shape and atoms relaxed, in the same magnetic order, the pressure changes by +4.71 and −4.35 GPa, which is a bulk modulus of 226 GPa. Each 1% of volume changes a by 0.33% and c by 0.35%.", "The integral of the spin density's size, which is 0.09 μB per atom, changes by −40.91% when squeezed and by +34.94% when stretched, so d ln m/d ln V is 18.96. The net moment changes by −0.086 and +0.062 μB per formula unit.", "The remaining notes are on the crystal's structure and ground state.", "The magnetic order is undecided, since the lowest states are too close to rank with confidence. DFT often gives a metal weak moments that the real one lacks, so this one's may not be real."]}, "run_times": {"this_property": ["r²SCAN relaxation in a fixed cell, 5 runs (8 atoms, 768 k-points, spin-polarised): from 17 s (2 steps) to 29 s (3 steps) on 16 vCPUs (AMD EPYC), summing to 1.9 min."]}}